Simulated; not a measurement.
{"formula": "Mg3Pd5", "space_group": "Pbam", "property": "orbital make-up of the electronic states", "method": {"name": "r²SCAN, with Löwdin's projections of the states", "program": "our DFT code", "known_error": "In our tests on 61 crystals, our DFT code and VASP agreed within 0.05 eV on a centre and 1 point on a share nine times in ten, but another choice of orbitals often changes a share by 10 to 60% of itself, and typically moves a centre by 0.1 eV, or by 0.3 for an early metal's d and 0.7 for a metal's p."}, "notes": ["Our DFT code projects the states on free atoms' orbitals, made orthogonal by Löwdin's method, and our own script averages over energy, so counts and shares are approximate.", "A shell's centre is the mean energy of the middle 80% of its filled states, over all its element's atoms, and its marks are the means around their 10% and 90% points. Its count includes its share of the bonds, so a formally empty shell has one too.", "Energies are from the Fermi level, and states are counted down to −12 eV. A shell may have gaps between its marks, so its centre is a mean and needn't be a level. Weight in a distant band can pull a mark far out, and the centre too.", "Densities of states are of both spins, and are converged to about 5%, except beside narrow peaks and in dips. Those at the Fermi level are averaged over about 0.1 eV, so beside a steep edge they take in its tail."], "caution": "Some of these results are doubtful; see the notes after them.", "structure": {"cell": {"a": 5.453, "b": 10.662, "c": 4.226}, "sites": [["Mg", "2a", 0, 0, 0], ["Mg", "4h", 0.1679, 0.3626, 0.5], ["Pd", "2c", 0, 0.5, 0], ["Pd", "4g", 0.0995, 0.756, 0], ["Pd", "4h", 0.1802, 0.1118, 0.5]], "relaxed_in": "r²SCAN", "starting_structure": "a calculated one from the Materials Project"}, "values": {"filled_shells": {"Pd 4d": {"electrons_per_atom": 9.6, "centre_eV": -2.68, "lower_mark_eV": -4.2, "upper_mark_eV": -1.1}}, "states_at_the_fermi_level_per_eV_per_atom": 0.27, "mean_states_per_eV_per_atom_in_ranges_from_the_fermi_level": {"−1.5 to 0 eV": 0.81, "−0.3 to 0 eV": 0.33, "0 to 0.3 eV": 0.26, "0 to 1.5 eV": 0.25}, "shares_at_the_fermi_level_percent": {"Pd 4d": 37, "the rest": 63}, "states_at_the_fermi_level_per_eV_per_atom_of_its_element": {"Pd 4d": 0.16}}, "ground_state": {"method": "r²SCAN", "program": "our DFT code", "energy_above_hull_meV_per_atom": 0, "magnetic_order": "none"}, "notes_on_the_results": {"notes": ["Within 1.5 eV of the Fermi level the density of states, per eV and atom and averaged over about 0.1 eV, is highest (1.32) at the lower end of that range. Within 1.5 eV of the Fermi level it is lowest (0.18) at +0.60 eV.", "The rest of the states lies in shells that aren't named, such as most elements' outer s, or in no orbital, as between the atoms. At the Fermi level it is so large that the named shells are a poor description. Most metals' empty p shells aren't projected on, so their neighbours' counts and shares take in part of that weight."]}, "run_times": {"this_property": ["Our DFT code, r²SCAN single point with density of states (16 atoms, 252 k-points, 1,344-point k-mesh for the density of states): 52 s on 16 vCPUs (Intel Xeon)."]}}